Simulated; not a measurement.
{"formula": "Nd2WC2", "space_group": "P4_2/mnm", "property": "Bader charges", "method": {"name": "r²SCAN, with Bader's analysis of the density", "program": "our DFT code", "known_error": "In our tests on ten compounds of lanthanides with 4f in the core, our DFT code's charge on the lanthanide was 0.03 to 0.08 e higher than VASP's, and no other element's differed by more."}, "notes": ["Sites are numbered by element in the order of the structure's list, and are given only where an element's atoms differ by 0.05 e or more.", "A Bader charge is not an oxidation state: in a salt it's usually smaller, and in an alloy it also counts how the atoms share the space.", "Our own script averages the atoms' charges, and gives any maximum of the density on a bond between two like atoms of a non-metal or metalloid to those atoms.", "Electrons between the atoms, as in an electride, count as an atom's unless the density has a maximum there.", "The values leave out spin–orbit coupling.", "The remaining notes are on the crystal's structure and ground state.", "Nd is calculated as trivalent, with its 4f electrons held in the core, so their moment and levels are left out. Its PAW file is pslibrary's, regenerated with an added f projector that was set by agreement with VASP.", "The ground state's values with spin–orbit coupling are our DFT code's without it, plus the changes that VASP finds in r²SCAN, since our DFT code can't add it with our PAW files that hold 4f electrons in the core."], "structure": {"cell": {"a": 5.817, "c": 10.394}, "sites": [["Nd", "8j", 0.1963, 0.1963, 0.3434], ["W", "4f", 0.1772, 0.1772, 0], ["C", "4c", 0, 0.5, 0], ["C", "4e", 0, 0, 0.1414]], "relaxed_in": "r²SCAN", "starting_structure": "a calculated one from the Materials Project"}, "values": {"mean_charges_e": {"Nd": 1.32, "W": 0.88, "C": -1.77}, "charges_of_unlike_sites_e": {"C1": -1.82, "C2": -1.71}, "mean_basin_volumes_Å3": {"Nd": 20.4, "W": 18.4, "C": 14.4}}, "ground_state": {"method": "r²SCAN", "program": "our DFT code", "energy_above_hull_meV_per_atom": 0, "magnetic_order_without_4f_moments": "none"}, "run_times": {"this_property": ["Our DFT code, r²SCAN single point with Bader charges (20 atoms, 294 k-points): 22 s on 16 vCPUs (AMD EPYC)."]}}